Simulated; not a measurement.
{"title": "A matched pair for the selective deposition of Ru: Ru(tmm)(CO)₃, with SiMe₃(NMe₂) as the inhibitor, on Ru(0001) and on AlN", "precursor": "Ru(tmm)(CO)₃ [tricarbonyl(trimethylenemethane)ruthenium]", "inhibitor": "SiMe₃(NMe₂) [(dimethylamino)trimethylsilane]", "co-reactant": "H₂ [hydrogen]", "series": ["Selective deposition: Ru(tmm)(CO)₃ [tricarbonyl(trimethylenemethane)ruthenium], after each inhibitor, on two surfaces. The first is bare Ru(0001), and the second is AlN(0001), with NH₂ on three in four of the top Al atoms and NH₃ on the rest", "Selective deposition: Ru(tmm)(CO)₃ [tricarbonyl(trimethylenemethane)ruthenium], after SiMe₃(NMe₂) [(dimethylamino)trimethylsilane], on two surfaces. The first is bare Ru(0001), and the second is each member in turn"], "method": "Plane-wave PAW DFT, on periodic slabs. Learned potentials quenched any glass and proposed the poses and paths, and r²SCAN+rVV10 refined the lowest, so it gives the structures, bond lengths and charges. The other functionals' energies are single points on those structures, with hybrids only where the slab has a gap. A lower pose or path may exist, and only a few sorts of first reaction were searched. On a layer those were up to three sorts at what is left of the surface, and one attack on the inhibitor.", "known_errors": "Such calculations failed our test of whether they predict a measured selectivity. A kinetic rule, which we fixed beforehand, turned their energies into a call of growth on one surface, on the other, or with no selectivity. It was right for 22 of 50 published cases (44%), where always saying “no selectivity” is right for 25. Of the 25 selective cases it got 6 and had 3 backwards, and it called 9 of the other 25 selective. Where all the functionals agreed it was right for 19 of 38. On 24 further cases it got 11, as does that same guess. This tests the slabs, the energies and that rule together, and says nothing of any one energy's accuracy. The simpler comparisons of rates that are given here weren't tested themselves, and neither they nor the methods' agreement should be read as a forecast of whether or where a film grows. Each surface is one small, ideal patch, which is taken to stay as it is. A rate is that of the most reactive site that was found, however scarce, so a face with few such sites can seem as reactive as one with many. Steps, grain boundaries, dirt, later reactions, the precursor's decomposition in the gas and the growth of nuclei are left out, so a ratio of first steps' rates isn't a film's selectivity. This method's transition states missed our check against measurements: r²SCAN+rVV10 put 18 of 19, mostly of small molecules on silicon and metals, lower against the gas than experiments do, and was off by 0.38 eV on average (76% of their mean size, or 3.7 decades in a rate at 250 °C), and rev-vdW-DF2 by 0.30 eV (59%). A second check judged r²SCAN+rVV10's mean errors by pass marks that we fixed beforehand. Its measurements are mostly of small molecules, and its desorptions mostly of weakly bound ones, near 200 K. The 55 free-energy barriers to desorption from metals were 22% off, mostly too high, which passes, but is no better than guessing one value for all (rev-vdW-DF2 was 30% off, mostly too low, and misses). Without Au and Ag r²SCAN+rVV10's error is 32%, which would miss. The 31 on bare oxides and graphite were 18% off, which passes (rev-vdW-DF2 was 29% off, and misses). The 20 prefactors of desorption were 1.5 decades off, mostly too high, which only just passes, but is no better than guessing one value for all. The 16 free-energy barriers to a first reaction on metals were 26% off, mostly too low, which misses (rev-vdW-DF2 was 26% off, mostly too low, and misses). The 14 free-energy barriers to a layer's decomposition on metals were 51% off, mostly too high, which misses, and is no better than guessing one value for all (rev-vdW-DF2 was 50% off, and misses). The worst was four times too high, in a perfect layer that left its fragments no free site, and 3 more layers gave no value. The 10 chances that a precursor reacts at a collision were 4.2 decades off, too high in 8, which misses, and is no better than guessing one value for all (rev-vdW-DF2 was 4.0 decades off, too high in 8, and misses). About half of those references are our estimates from the dose that saturates a face, whereas the calculation is for its best site. The 12 chances that H₂ or CH₄ reacts at a collision with a metal were 1.6 decades off, too high in 12, which passes (rev-vdW-DF2 was 1.0 decades off, too high in 10, and passes). The 43 full layers' densities were 27% off, which misses. On metals the outcome was right for 42 of 43 molecules that react on heating, and 18 of 27 that leave whole, which misses. Another 5 of its slowest cases hadn't ended. No rate was checked for a precursor of Mo, Ru or Hf, on a native oxide, or for any precursor on a layer.", "definitions": "Energies are electronic ones, in eV, with no zero-point term. A binding energy, a top and a reaction energy count from the surface and the molecule apart, and are negative where they lie lower. A reaction's top is its highest saddle, or what stands in for one, and its products may lie higher still. Its barrier is that top above the whole molecule's bound state, as it's given. No barrier was searched between that state and the gas or a path's start, so the desorption barrier is taken as the binding's size. A reaction's values are those of the site where its path was followed, and its product may lie lower at another. A table of the fastest reaction's rates takes each method's own fastest at each temperature. But on a layer each reaction's way in from the gas was followed too, and gives the top where it's the harder step. A layer's loss counts from the intact layer, with any co-reactant apart. It's that of one of the better-held molecules, so a weaker one may go sooner, and the last ones later. A method that has no value for it is given r²SCAN+rVV10's in the fates. Those and the uptakes are a freshly dosed layer's, before any co-reactant. A star marks what is bound to the surface, and ·H a molecule or ligand that has taken up a hydrogen.", "rates": {"about": "Rates are by transition-state theory, from each named method's energies on r²SCAN+rVV10's structures, with a value for each temperature. The spread is the range of the methods' logarithms. rev-vdW-DF2 and optB88-vdW are close kin, so their agreement shows little. Gases are ideal, with their translation, rigid rotation, symmetry number and spin. Calculated vibrations are r²SCAN+rVV10's harmonic ones, of the whole molecule and of the surface's light atoms that it engages. A small imaginary one counts as real, and any under 50 cm⁻¹ is raised to that. Estimated vibrations come from a rule of ours, which turns a gas's rigid motions into soft vibrations and is fitted to calculated ones, so their prefactors are only typical ones. On 919 calculated states, most of them outside that fit, it misses the free energy's thermal part by 12% on average (about 13-fold in a rate at 280 °C), and by far more with bulky ligands, so it's shifted to match a like calculated state where there is one. For a bulky precursor that is bonded or reacting on an insulator's layer, that shift instead comes from fits of ours to how tightly its structure is held, made on about 4,000 calculated states. With each face left out in turn, they miss those states' thermal part by 5% on average (about threefold in a rate at 250 °C). They're less sure in the most crowded states, and at a top that is no saddle. On a conductor's layer the same fits are used, and are less sure, since they were made on insulators. They're corrected there by half of their mean miss on the clean face, for that precursor or else for others. Every site is taken to cover 0.2 nm², to match the calculated one, to ignore its neighbours and to trap each molecule that strikes it while it's empty. Desorption follows from that by detailed balance. “At once” marks a constant over kT/h, about 10¹³ s⁻¹, where this theory fails and no spread is given. A reaction's rate is how fast an unreacted site is converted for good, if that were its only reaction. A product can fall back until its by-product leaves, or until a further step uses it up, which is assumed to take a second. Only the time that a site spends unreacted is counted, unless a reaction's note says otherwise, so a rate can exceed that step's. A layer's group that leaves as a molecule counts as lost only once it's in the gas. An H atom that splits off an arriving molecule on a metal is assumed not to return. The rate includes the wait for a molecule, so it can't exceed the collisions, and methods that all reach that limit may still differ on the barrier. Tunnelling, other conformers and a weakly bound molecule's free gliding are left out, so the spread isn't the whole error. These are single steps on an ideal face, and not rates of growth.", "celsius": [150, 250, 350], "pressures_Pa": {"precursor": 10, "inhibitor": 100, "co-reactant": 100}}, "surfaces": {"Ru(0001)": {"is": "bare Ru(0001)", "work_function_eV": {"r²SCAN+rVV10": 5.15}}, "AlN": {"is": "AlN(0001), with NH₂ on three in four of the top Al atoms and NH₃ on the rest", "note": "The slab is undoped, so the field of the crystal's spontaneous polarisation isn't screened by carriers. Its lowest empty level lies at its back, which narrows its gap and can take an adsorbate's electron.", "slab's_band_edges_from_the_vacuum_eV": {"r²SCAN+rVV10": {"highest_filled": -5.23, "lowest_empty": -2.34}, "HSE06-D3(BJ)": {"highest_filled": -5.87, "lowest_empty": -2.4}}}}, "precursor_on_the_clean_surfaces": {"Ru(0001)": {"cell": "1.01 nm², 64 atoms before the gas, 3×3 k-points and 540 eV", "doubts": ["Some of these results are doubtful; see the notes after them."], "whole_molecule": {"held_by": "10 bonds between its C and the face's Ru, 3 bonds between its Ru and the face's Ru and 1 bond between its O and the face's Ru", "shortest_distances_Å": {"its C to the face's Ru": 2.0, "its Ru to the face's Ru": 2.66, "its O to the face's Ru": 2.19}, "its_most_stretched_bond": "Ru–C, by 61%", "bader_charge_of_the_bound_molecule_e": -1.39, "binding_energy_eV": {"r²SCAN+rVV10": -4.17, "rev-vdW-DF2": -3.54, "optB88-vdW": -3.2, "spread": "0.97 eV (23%)"}, "vibrations": "calculated", "desorption": {"log10_prefactor_per_second_at_250_C": 18.9, "log10_rate_constant_per_second": {"r²SCAN+rVV10": [-32.3, -22.5, -15.8], "rev-vdW-DF2": [-24.7, -16.3, -10.7], "optB88-vdW": [-20.7, -13.1, -8.0], "spread": [11.6, 9.4, 7.8]}}}, "fastest_reaction_by_r²SCAN+rVV10_at_250_C": {"equation": "Ru(tmm)(CO)₃ → C₇H₅O₃Ru* + H*, by C–H scission", "doubts": ["Its top is the highest structure on the lowest way through all that DFT's search calculated, and may be no true saddle.", "Some of these results are doubtful; see the notes after them."], "sort": "scission of one of its C–H bonds", "lengths_at_its_top_Å": {"C–H, parting": 1.57}, "bader_charge_of_the_gas's_atoms_at_its_end_e": -1.74, "reaction_energy_eV": {"r²SCAN+rVV10": -4.55, "rev-vdW-DF2": -3.88, "optB88-vdW": -3.49, "spread": "1.06 eV (23%)"}, "vibrations": "calculated", "log10_prefactor_per_second_at_250_C": 13.1, "notes_on_the_results": {"doubts": ["An approximate top stands in for its transition state, so its rate is rough."]}}, "other_reactions": [{"equation": "Ru(tmm)(CO)₃ → Ru(tmm)(CO)₂* + CO*", "doubts": ["Some of these results are doubtful; see the notes after them."], "r²SCAN+rVV10": {"reaction_energy_eV": -4.26}, "notes_on_the_results": {"doubts": ["At 250 °C its product mostly falls back.", "Its top has no imaginary vibration among the atoms that were moved, so it's very flat, or needs more of the face to move.", "Its reaction energy is that of a lower form of the product, to which no way was calculated."]}}], "notes_on_the_results": {"doubts": ["The bound molecule has a bond far longer than in the gas (Ru–C, by 61%), so it's only loosely called whole. Its binding, and the barriers that count from it, are those of a molecule that has already opened or partly come apart."]}}, "AlN": {"cell": "1.00 nm², 144 atoms before the gas, 1×1 k-points and 540 eV", "whole_molecule": {"held_by": "no bond or hydrogen bond, going by distances", "shortest_distances_Å": {"its O to the face's H": 2.48}, "bader_charge_of_the_bound_molecule_e": -0.02, "binding_energy_eV": {"r²SCAN+rVV10": -0.53, "rev-vdW-DF2": -0.44, "optB88-vdW": -0.63, "HSE06-D3(BJ)": -0.54, "ωB97M-V": -0.55, "spread": "0.19 eV (36%)"}, "vibrations": "calculated", "desorption": {"log10_prefactor_per_second_at_250_C": 16.9, "log10_rate_constant_per_second": {"r²SCAN+rVV10": [11.9, 12.9, "at once"], "rev-vdW-DF2": ["at once", "at once", "at once"], "optB88-vdW": [10.7, 11.9, 12.7], "HSE06-D3(BJ)": [11.8, 12.8, "at once"], "ωB97M-V": [11.6, 12.7, "at once"]}}}, "fastest_reaction_by_r²SCAN+rVV10_at_250_C": {"equation": "Ru(tmm)(CO)₃ → Ru(tmm)(CO)₂* + CO", "doubts": ["Some of these results are doubtful; see the notes after them."], "sort": "loss of its CO to the gas", "lengths_at_its_top_Å": {"Ru–C, parting": 2.12, "Ru–N, forming": 3.34}, "reaction_energy_with_the_by_product_in_the_gas_eV": {"r²SCAN+rVV10": 0.76, "rev-vdW-DF2": 0.86, "optB88-vdW": 0.62, "HSE06-D3(BJ)": 0.68, "ωB97M-V": 0.45, "spread": "0.41 eV (54%)"}, "desorption_barrier_of_the_by_product_eV": {"r²SCAN+rVV10": 0.17, "rev-vdW-DF2": 0.16, "optB88-vdW": 0.23, "HSE06-D3(BJ)": 0.19, "ωB97M-V": 0.18, "spread": "0.07 eV (41%)"}, "vibrations": "calculated", "log10_prefactor_per_second_at_250_C": 13.2, "notes_on_the_results": {"doubts": ["Its saddle is very loose, or another motion's."]}}, "other_reactions": [{"equation": "N–H* + Ru(tmm)(CO)₃ → N–Ru(CO)₃(tmm·H)*", "doubts": ["Some of these results are doubtful; see the notes after them."], "r²SCAN+rVV10": {"reaction_energy_eV": 0.75}, "notes_on_the_results": {"doubts": ["At 250 °C its product mostly falls back.", "Another proposed path, which might be lower, came to nothing in DFT.", "A path with a saddle 0.27 eV lower was passed over, for its poorer product or its other stages.", "Its reaction energy is that of a lower form of the product, to which no way was calculated."]}}]}}, "inhibitor_on_the_clean_surfaces": {"Ru(0001)": {"cell": "1.01 nm², 64 atoms before the gas, 3×3 k-points and 510 eV", "whole_molecule": {"held_by": "1 bond between its N and the face's Ru", "shortest_distances_Å": {"its N to the face's Ru": 2.35}, "its_most_stretched_bond": "Si–N, by 5%", "bader_charge_of_the_bound_molecule_e": 0.03, "binding_energy_eV": {"r²SCAN+rVV10": -1.45, "rev-vdW-DF2": -1.1, "optB88-vdW": -1.15, "spread": "0.35 eV (24%)"}, "vibrations": "calculated", "desorption": {"log10_prefactor_per_second_at_250_C": 18.7, "log10_rate_constant_per_second": {"r²SCAN+rVV10": [1.7, 5.0, 7.2], "rev-vdW-DF2": [5.9, 8.4, 10.0], "optB88-vdW": [5.3, 7.9, 9.6], "spread": [4.2, 3.4, 2.8]}}}, "fastest_reaction_by_r²SCAN+rVV10_at_250_C": {"equation": "SiMe₃(NMe₂) → C₅H₁₄NSi* + H*, by C–H scission", "doubts": ["Some of these results are doubtful; see the notes after them."], "sort": "scission of one of its C–H bonds", "lengths_at_its_top_Å": {"C–H, parting": 1.45}, "bader_charge_of_the_gas's_atoms_at_its_end_e": -0.6, "reaction_energy_eV": {"r²SCAN+rVV10": -2.25, "rev-vdW-DF2": -1.81, "optB88-vdW": -1.68, "spread": "0.57 eV (25%)"}, "vibrations": "calculated", "log10_prefactor_per_second_at_250_C": 12.0, "notes_on_the_results": {"doubts": ["Its reaction energy is that of a lower form of the product, to which no way was calculated."]}}, "other_reactions": [{"equation": "SiMe₃(NMe₂) → SiMe₃* + NMe₂*", "doubts": ["Some of these results are doubtful; see the notes after them."], "r²SCAN+rVV10": {"reaction_energy_eV": -2.14}, "notes_on_the_results": {"doubts": ["No path was found.", "On its path the molecule comes near its periodic image, so the values include that contact.", "Its reaction energy is that of a lower form of the product, to which no way was calculated."]}}]}, "AlN": {"cell": "1.00 nm², 144 atoms before the gas, 1×1 k-points and 510 eV", "whole_molecule": {"held_by": "no bond or hydrogen bond, going by distances", "shortest_distances_Å": {"its H to the face's H": 2.11}, "bader_charge_of_the_bound_molecule_e": 0.0, "binding_energy_eV": {"r²SCAN+rVV10": -0.62, "rev-vdW-DF2": -0.55, "optB88-vdW": -0.76, "HSE06-D3(BJ)": -0.64, "ωB97M-V": -0.68, "spread": "0.21 eV (34%)"}, "vibrations": "calculated", "desorption": {"log10_prefactor_per_second_at_250_C": 17.4, "log10_rate_constant_per_second": {"r²SCAN+rVV10": [11.2, 12.4, "at once"], "rev-vdW-DF2": [12.1, "at once", "at once"], "optB88-vdW": [9.6, 11.1, 12.1], "HSE06-D3(BJ)": [11.1, 12.3, 13.1], "ωB97M-V": [10.6, 11.9, 12.8], "spread": [2.5, null, null]}}}, "fastest_reaction_by_r²SCAN+rVV10_at_250_C": {"equation": "N–H* + SiMe₃(NMe₂) → N–SiMe₃* + HNMe₂", "doubts": ["Some of these results are doubtful; see the notes after them."], "sort": "exchange of its NMe₂ with the face's N–H", "lengths_at_its_top_Å": {"N–H, parting": 2.61, "H–N, forming": 1.03, "Si–N, forming": 2.18}, "reaction_energy_with_the_by_product_in_the_gas_eV": {"r²SCAN+rVV10": 0.66, "rev-vdW-DF2": 0.71, "optB88-vdW": 0.61, "HSE06-D3(BJ)": 0.6, "ωB97M-V": 0.6, "spread": "0.11 eV (17%)"}, "the_same_with_the_product_settled_to_a_lower_form_which_the_rates_do_not_use_eV": {"r²SCAN+rVV10": 0.41, "rev-vdW-DF2": 0.48, "optB88-vdW": 0.39, "HSE06-D3(BJ)": 0.33, "ωB97M-V": 0.36, "spread": "0.15 eV (37%)"}, "desorption_barrier_of_the_by_product_eV": {"r²SCAN+rVV10": 0.46, "rev-vdW-DF2": 0.42, "optB88-vdW": 0.56, "HSE06-D3(BJ)": 0.45, "ωB97M-V": 0.48, "spread": "0.14 eV (30%)"}, "vibrations": "calculated", "log10_prefactor_per_second_at_250_C": 10.0, "notes_on_the_results": {"doubts": ["Another proposed path, which might be lower, came to nothing in DFT."]}}}}, "inhibitor_layers": {"Ru(0001)": {"form": "a layer of SiC₅H₁₄N from SiMe₃(NMe₂), held by C–Ru and N–Ru bonds (SiMe₃(NMe₂) → SiC₅H₁₄N* + ½ H₂)", "molecules_in_the_cell": 3, "molecules_per_nm2": 1.9, "height_Å": 5.4, "bonds_to_the_face": {"C–Ru": {"for_each_molecule": 3.0, "mean_Å": 2.33}, "N–Ru": {"for_each_molecule": 1.0, "mean_Å": 2.34}}, "share_of_the_face_hidden_from_above": 0.8, "widest_opening_from_above_Å": 1.8, "widest_opening_with_one_missing_Å": 7.6, "energy_of_adding_the_first_eV": {"r²SCAN+rVV10": -1.65, "rev-vdW-DF2": -1.35, "optB88-vdW": -1.29, "spread": "0.36 eV (22%)"}, "loss_by_heat": {"equation": "C₅H₁₄NSi* → CH₂* + C₄H₁₂NSi*", "doubts": ["Only the scission of one of each molecule's Si–C bonds was searched. Its other bonds may part far sooner.", "Some of these results are doubtful; see the notes after them."], "reaction_energy_eV": {"r²SCAN+rVV10": -0.73, "rev-vdW-DF2": -0.68, "optB88-vdW": -0.59, "spread": "0.14 eV (19%)"}, "vibrations": "calculated and estimated", "log10_rate_of_crossing_its_top_per_molecule_per_second": {"r²SCAN+rVV10": [10.1, 10.6, 11.0], "rev-vdW-DF2": [10.3, 10.8, 11.1], "optB88-vdW": [9.4, 10.1, 10.5], "spread": [0.9, 0.7, 0.6]}, "notes_on_the_results": {"doubts": ["By r²SCAN+rVV10 at 250 °C its product mostly falls back, so its rate of crossing is an upper limit on its decomposing by this path.", "Another proposed path, which might be lower, came to nothing in DFT.", "In C₅H₁₄NSi* → CH₂* + C₄H₁₂NSi* nothing was followed to the gas. Its products were reached by no joined path, and may still lie far above their lowest places. So the molecule may decompose nearly as fast as it crosses that top.", "Its reaction energy is that of a lower form of the product, to which no way was calculated."]}}, "loss_by_H₂": {"equation": "C₅H₁₄NSi* + H₂ → SiMe₃(NMe₂) + H*", "doubts": ["Some of these results are doubtful; see the notes after them."], "reaction_energy_with_the_by_product_in_the_gas_eV": {"r²SCAN+rVV10": 0.61, "rev-vdW-DF2": 0.45, "optB88-vdW": 0.54, "spread": "0.16 eV (26%)"}, "vibrations": "calculated", "log10_rate_per_molecule_per_second": {"r²SCAN+rVV10": [-1.6, 2.5, 4.5], "rev-vdW-DF2": [1.6, 3.6, 3.9], "optB88-vdW": [2.0, 3.4, 3.5], "spread": [3.6, 1.1, 1.0]}, "notes_on_the_results": {"doubts": ["Its path passes through a minimum at -1.14 eV in r²SCAN+rVV10, and its rate includes the wait there, with another state's vibrations standing in for that minimum's.", "This is of H₂'s binding. The face has rearranged under the bound molecule, in that 2 of its Ru–C and 1 of its Ru–H bonds parted. The binding includes that, and no barrier to it was searched for.", "This is of H₂'s binding. The bound molecule has a bond far longer than in the gas (H–H, by 31%), so it's only loosely called whole.", "The layer is crowded, in that its weakest molecule gains 0.4 eV less than a lone one in r²SCAN+rVV10. Any one molecule's loss can relieve that, so a fast loss may only thin the layer."]}}}, "AlN": {"no_layer": "No layer was built, since by r²SCAN+rVV10 the whole molecule leaves within a second even at 100 °C, and no reaction that was found would leave a lasting product within an hour at 1 kPa and up to 400 °C."}}, "precursor_on_a_full_layer": {"Ru(0001)": {"note": "These take the layer as given, though r²SCAN+rVV10 doesn't show it to stay at 150 or 250 or 350 °C.", "cell": "1.57 nm², with 163 atoms in the slab and its layer, 2×2 k-points and a cutoff of 540 eV", "not_searched": ["No attack on the inhibitor was searched, since none of the usual sorts suits it and this precursor."], "whole_molecule": {"held_by": "no bond or hydrogen bond, going by distances", "shortest_distances_Å": {"its O to an inhibitor's H": 2.4}, "height_of_its_Ru_above_the_undisturbed_layer's_highest_heavy_atom_Å": 2.3, "bader_charge_of_the_bound_molecule_e": -0.02, "binding_energy_eV": {"r²SCAN+rVV10": -0.45, "rev-vdW-DF2": -0.33, "optB88-vdW": -0.55, "spread": "0.22 eV (49%)"}, "vibrations": "estimated", "desorption": {"log10_rate_constant_per_second": {"r²SCAN+rVV10": ["at once", "at once", "at once"], "rev-vdW-DF2": ["at once", "at once", "at once"], "optB88-vdW": [12.3, "at once", "at once"]}}}, "notes_on_the_results": {"doubts": ["The whole precursor binds more strongly once it has entered between the inhibitors, which is listed as a reaction."]}}}, "precursor_on_a_layer_with_one_molecule_missing": {"Ru(0001)": {"note": "These take the layer as given, though r²SCAN+rVV10 doesn't show it to stay at 150 or 250 or 350 °C.", "cell": "1.57 nm², with 142 atoms in the slab and its layer, 2×2 k-points and a cutoff of 540 eV", "not_searched": ["No further reaction was searched, since in the learned potential the precursor reacts freely with the face itself."], "whole_molecule": {"held_by": "bonding of its C to the face's Ru, bonding of its Ru to the face's Ru and bonding of its O to the face's Ru", "shortest_distances_Å": {"its Ru to the face's Ru": 2.62, "its C to the face's Ru": 1.95}, "height_of_its_Ru_above_the_undisturbed_layer's_highest_heavy_atom_Å": -2.3, "bader_charge_of_the_bound_molecule_e": -1.38, "binding_energy_eV": {"r²SCAN+rVV10": -3.9, "rev-vdW-DF2": -3.33, "optB88-vdW": -3.19, "spread": "0.71 eV (18%)"}, "vibrations": "estimated", "desorption": {"log10_prefactor_per_second_at_250_C": 19.0, "log10_rate_constant_per_second": {"r²SCAN+rVV10": [-27.3, -18.4, -12.4], "rev-vdW-DF2": [-20.4, -12.9, -7.8], "optB88-vdW": [-18.8, -11.6, -6.7], "spread": [8.5, 6.8, 5.7]}}}, "fastest_reaction_by_r²SCAN+rVV10_at_250_C": {"equation": "Ru(tmm)(CO)₃ → Ru(tmm)(CO)₂* + CO*", "doubts": ["Some of these results are doubtful; see the notes after them."], "sort": "scission of its Ru–CO bond", "reaction_energy_eV": {"r²SCAN+rVV10": -3.65, "rev-vdW-DF2": -2.98, "optB88-vdW": -2.99, "spread": "0.67 eV (18%)"}, "vibrations": "estimated", "notes_on_the_results": {"doubts": ["Its energy rises all the way to its products, with no transition state. By r²SCAN+rVV10 at 250 °C its product mostly falls back, so its rate rests on the assumed further step, and would be higher if that is quicker, as when its parts move apart on the metal or one of them desorbs."]}}}}, "comparison": {"about": "These are calculated steps on ideal slabs, and no forecast of whether or where a film grows, even where the methods agree. A rule that we built on such steps called 22 of 50 published cases of selective deposition rightly (44%), where always saying “no selectivity” gets 25. What follows comes from the same states as the rates above. The precursor's uptake is how often an empty site gains it for at least a second. Where the bound molecule stays that long, every collision is assumed to count, less any that a calculated saddle before that state turns back. Otherwise it's the collisions times the chance of its likeliest reaction that leaves its central atom there. It has a range where a product can fall back or carry that atom off, or where the whole molecule, if it ignored its neighbours, would fill most sites but leaves within a second, as the further step that uses that state up takes a second or no time. Where r²SCAN+rVV10 has a by-product leave within that second, its calculated exit is the further step, and gives no range. By our own criterion the inhibitor stays where a lone molecule takes the layer's form within 100 s at 100 Pa, and then can't return to the gas within a second. A form that loses an H to a metal, or an acidic one to a bare metallic nitride's N or a metal's adsorbed O (whose hop to the metal is assumed), stays instead unless it's over 0.2 eV uphill in free energy, with that H adsorbed or gone as H₂ at 0.1 Pa, and always where we lack the H's energy. The layer is then taken to be complete, unless heat removes one of its molecules, or takes one over the top of a scission on a metal (other than a β hydrogen's), within a second, which may only thin it, and the precursor then has no rate. Nor has it where a form that wouldn't last crosses such a top, or loses one of two fragments other than H, sooner than it returns to the gas. Otherwise, where no form stays the surface is taken to be clean, though a few molecules may still break there, and where only another form does, whose layer wasn't calculated, the precursor has no rate. A layer is full by our own cut-off on what a further molecule gains, and a missing molecule's site is as it was before the inhibitor came. Further bonds, cross-links and reactions of a molecule's leftover ligands are left out, and only a few sorts of loss were searched. A form that has given off a by-product is assumed not to return, though on a hydroxylated oxide it might, by taking a neighbouring OH's proton.", "the_inhibitor's_fate": {"Ru(0001)": {"note": "These leave out a possible way of decomposing, which wasn't searched.", "r²SCAN+rVV10": ["thins or decomposes", "thins or decomposes", "thins or decomposes"], "rev-vdW-DF2": ["thins or decomposes", "thins or decomposes", "thins or decomposes"], "optB88-vdW": ["thins or decomposes", "thins or decomposes", "thins or decomposes"]}, "AlN": {"r²SCAN+rVV10": ["reacts too slowly to stay", "reacts too slowly to stay", "reacts too slowly to stay"], "rev-vdW-DF2": ["reacts too slowly to stay", "reacts too slowly to stay", "reacts too slowly to stay"], "optB88-vdW": ["reacts too slowly to stay", "reacts too slowly to stay", "reacts too slowly to stay"], "HSE06-D3(BJ)": ["reacts too slowly to stay", "reacts too slowly to stay", "reacts too slowly to stay"], "ωB97M-V": ["reacts too slowly to stay", "reacts too slowly to stay", "reacts too slowly to stay"]}}, "log10_of_the_precursor's_uptake_on_Ru(0001)_over_that_on_AlN": {"without the inhibitor": {"r²SCAN+rVV10": [19.8, 16.8, 14.6], "rev-vdW-DF2": [20.4, 17.3, 15.1], "optB88-vdW": [16.9, 14.4, 12.6], "spread": [3.5, 2.9, 2.5]}}, "at_250_C": {"the inhibitor": "By r²SCAN+rVV10, on Ru(0001) the inhibitor thins or decomposes, and on AlN it reacts too slowly to stay. On Ru(0001) heat breaks up a better-held molecule of the layer in very roughly 10^-11 s (C₅H₁₄NSi* → CH₂* + C₄H₁₂NSi*, -0.7 eV), though its fragments may rejoin. What that leaves can differ from the calculated gap. On Ru(0001) H₂ removes a better-held molecule of the layer in about 10^-3 s (C₅H₁₄NSi* + H₂ → SiMe₃(NMe₂) + H*, +0.6 eV), which may only thin it, as it's crowded. What that leaves can differ from the calculated gap.", "without the inhibitor": "By r²SCAN+rVV10, on Ru(0001) the precursor binds by 4.2 eV and stays, and is assumed to be taken up at every collision, which is an upper limit, as any barrier on its way in is left out. On Ru(0001) its bound state already has a bond far longer than in the gas, and so is partly reacted. On AlN the precursor is taken up by reacting (Ru(tmm)(CO)₃ → Ru(tmm)(CO)₂* + CO), at under 10^-10 s⁻¹. On AlN that reaction may have an easier way than the one that is given, so the rate may be too low. Its calculated uptake is at least tenfold faster on Ru(0001) by all 3 methods."}}, "run_times": {"about": "Measured hours of all the calculations that this pair draws on, most of which other records share. A card is a GPU.", "programs": ["dft", "dft", "PET-MAD-S 1.6.0", "simple-dftd3 1.7"], "r²SCAN+rVV10": {"core_hours": 1715.75, "card_hours": 0.46}, "rev-vdW-DF2": {"core_hours": 160.53}, "optB88-vdW": {"core_hours": 172.79}, "HSE06-D3(BJ)": {"core_hours": 1.63, "card_hours": 0.13}, "ωB97M-V": {"core_hours": 6.25, "card_hours": 0.2}, "searches, and other runs": {"core_hours": 549.77, "card_hours": 0.21}}}